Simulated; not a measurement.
{"material": "amorphous SiO₂/largely crystalline HfO₂ with an oxide layer of 75% La and 25% Hg", "family": "dipole layers between amorphous silica and largely crystalline hafnia", "design": {"dopant": "La", "codopant": "Hg", "share": 25}, "added_cations_1e14_per_cm2": {"Hg": 1.81, "La": 5.44}, "method": "Learned potentials made this structure. NEP89 quenched the two films, and PET-MAD relaxed them, and then, with every mass set to 25 u, melted the middle of the stack at 5000 K, held it at 3200 K for 4.5 ps, cooled it to 1400 K in 9 ps and then to 100 K, and relaxed it. r²SCAN at 500 eV (PAW, Γ point, dipole correction) then relaxed it for up to 12 steps, towards 0.12 eV/Å. Atoms tagged 0 stayed where the potentials put them, and those tagged 2 moved as one body. The undoped stacks' and crystalline oxides' values were calculated beforehand in the DFT code, with the same PAW files. A threshold shift is the vacuum step of a blank, which is the same stack with a layer of HfO₂, less this stack's.", "check_against_measurements": "This method missed its check: for six elements, differences between mean shifts were 0.32 V off, where 0.25 was allowed and predicting no change gives 0.44. That supports a large change's direction, and not its size. The other quantities are unchecked. No measured shift was compared for Hg.", "limits": "There is no silicon channel, gate metal or fixed charge, and the layer was put at the interface by hand. The potentials have no explicit long-range electrostatics. PET-MAD's energies favour large dipoles more than r²SCAN's do, so it probably exaggerates differences between layers. The slab's free faces can set its gap. The melt's height is fixed by an assumed volume for each oxide, which the added thickness mostly repeats.", "note": "This is one small glass. Its step scatters from glass to glass by 0.6 to 1.2 V, depending on the layer, so only the mean of many is a prediction. A state's shares are as the DFT code divides it among the atoms, and another division would give other shares.", "zero_of_the_shifts": "The blank only adds HfO₂ to HfO₂, which should shift nothing, yet its vacuum step lies 0.26 ± 0.05 V from that of the stack with no layer, for an unknown cause. So the zero of these shifts is unsure by about that much, and those from the blank were mostly more negative than the measured ones.", "threshold_shift_of_all_cells_V": {"mean": -0.756, "standard_error": 0.068, "cells": 102, "mean_from_the_stack_with_no_layer": -0.483}, "r2SCAN": {"vacuum_step_hafnia_less_silica_eV": -0.594, "slab_gap_eV": 3.447, "highest_filled_state_shares": {"O": 0.93, "Si": 0.0, "Hf": 0.06, "La": 0.0, "Hg": 0.0}, "lowest_empty_state_shares": {"O": 0.51, "Si": 0.01, "Hf": 0.08, "La": 0.09, "Hg": 0.31}, "threshold_shift_V": -1.081, "largest_force_left_eV_per_angstrom": 0.071, "dopants": {"Hg": {"effective_coordination_number": 2.06, "oxygen_bond_angstrom": 2.055, "share_of_its_oxygens_on_Si": 0.25, "share_of_its_oxygens_on_Hf": 0.75}, "La": {"effective_coordination_number": 4.77, "oxygen_bond_angstrom": 2.402, "share_of_its_oxygens_on_Si": 0.28, "share_of_its_oxygens_on_Hf": 0.69}}, "Si_O_Si_bridges": 44, "oxygens_on_one_Si": 8, "O_O_bonds": 0}, "structure_from_the_learned_potentials": {"cell_angstrom": [10.5, 10.5, 30.0], "elements": "O O O Si O O O Si Si Si O O O O Si O O O O O O O O O O Si Si O O O Si Si O Si O O Si O O O Si Si Si O Si O O Si O O O O O O O O Si O Si O O Si Si O Si O Si Si O Si O O O Hf O O Hf O O Hf O O O Hf O O Hf Hf Hf O O Hf Hf O O O Hf Hf O O O O O O O Hf O Hf Hf Hf O O O O O O O Hf O O Hf O O Hf O Hf O O O Hf Hf O Hf O O O O O O O O Hf Hf O O O La La O Hg O O La O La O Hg O La O O La O", "tags": "1001110110101101100000101001101011100010000010100111001000101100001101112212211111121222211122112122221221111212122211112211211111112121122221211111111111111111111", "positions_angstrom": [[7.236, 7.623, 11.675], [8.244, 7.063, 5.374], [1.873, 1.411, 7.193], [3.501, 4.387, 12.171], [10.492, 7.916, 16.27], [2.49, 6.574, 10.398], [1.326, 9.439, 7.462], [7.802, 6.186, 11.199], [10.025, 2.719, 9.814], [7.905, 9.722, 8.669], [7.362, 2.677, 12.427], [9.821, 8.393, 6.652], [8.257, 9.72, 20.493], [2.164, 3.741, 12.814], [4.308, 3.884, 6.582], [1.469, 1.125, 12.543], [5.826, 3.229, 10.302], [9.495, 9.501, 8.999], [7.973, 9.884, 5.458], [5.726, 4.216, 5.859], [7.394, 2.097, 5.726], [3.8, 10.243, 7.687], [10.02, 2.88, 12.801], [7.485, 3.846, 7.775], [7.563, 5.975, 9.608], [7.238, 3.66, 6.163], [0.405, 1.994, 6.942], [0.917, 2.885, 10.611], [7.931, 9.025, 14.589], [1.698, 5.361, 7.929], [6.216, 3.628, 11.839], [2.68, 9.256, 8.31], [3.429, 4.062, 10.59], [3.42, 7.346, 11.511], [9.131, 1.656, 10.692], [7.784, 0.582, 7.788], [1.443, 4.853, 6.398], [3.001, 4.612, 5.888], [4.857, 3.646, 12.742], [8.394, 4.509, 5.384], [8.338, 4.94, 8.633], [3.43, 1.327, 7.583], [1.965, 6.646, 8.868], [0.536, 7.417, 8.925], [6.269, 8.866, 11.278], [4.382, 4.26, 8.186], [9.27, 4.134, 9.681], [0.031, 8.687, 8.055], [7.431, 8.528, 7.631], [2.298, 9.625, 9.831], [2.588, 8.323, 12.465], [4.806, 8.143, 11.048], [0.649, 3.451, 6.306], [0.347, 5.81, 5.595], [6.939, 9.628, 9.984], [4.195, 2.248, 6.495], [9.213, 5.822, 5.91], [9.158, 5.789, 7.537], [7.381, 10.33, 13.811], [9.852, 1.128, 6.062], [6.78, 0.912, 14.826], [1.083, 2.641, 12.247], [8.248, 0.815, 6.235], [3.086, 7.684, 8.249], [8.273, 8.459, 6.215], [10.147, 2.132, 8.338], [9.834, 6.731, 13.164], [4.38, 3.336, 9.519], [3.798, 1.894, 9.055], [8.787, 1.934, 12.278], [0.613, 6.0, 13.802], [6.805, 5.144, 11.97], [9.142, 1.018, 22.35], [5.218, 9.855, 23.051], [1.449, 2.399, 21.12], [3.945, 2.712, 24.249], [5.418, 6.175, 22.738], [9.572, 6.042, 19.775], [9.534, 7.852, 21.873], [0.251, 3.052, 17.24], [10.262, 8.282, 12.993], [1.819, 6.279, 21.054], [4.55, 6.823, 18.114], [2.838, 7.738, 23.995], [0.562, 10.064, 20.464], [1.05, 4.388, 22.556], [5.312, 2.642, 22.708], [7.772, 0.975, 23.887], [0.38, 6.384, 22.538], [6.34, 7.96, 16.389], [5.488, 4.159, 17.884], [6.6, 0.499, 20.21], [2.598, 4.391, 23.858], [3.399, 9.693, 24.444], [9.011, 3.82, 21.923], [7.205, 6.93, 21.707], [10.48, 2.586, 22.815], [3.344, 7.206, 19.896], [6.017, 8.124, 23.54], [6.866, 5.963, 24.236], [3.804, 4.295, 22.213], [6.332, 4.361, 22.331], [8.489, 6.518, 17.226], [8.732, 9.496, 23.849], [1.144, 8.333, 23.086], [1.844, 4.243, 20.524], [5.83, 0.247, 18.334], [9.604, 0.05, 18.993], [8.523, 8.482, 16.448], [7.993, 7.597, 23.41], [7.148, 5.129, 19.5], [9.141, 2.645, 24.368], [3.651, 6.493, 15.22], [1.467, 2.721, 24.421], [1.568, 6.147, 24.299], [1.122, 0.729, 22.88], [5.432, 9.647, 21.011], [0.044, 6.602, 17.905], [8.664, 0.481, 12.958], [4.828, 6.061, 20.657], [10.229, 9.825, 22.287], [3.872, 7.765, 22.337], [5.482, 2.366, 20.539], [8.847, 4.067, 19.76], [6.156, 0.032, 24.626], [5.272, 4.249, 19.859], [8.568, 10.366, 17.2], [9.637, 8.455, 18.658], [8.762, 3.617, 17.84], [8.228, 7.64, 20.078], [5.052, 8.917, 17.784], [3.489, 9.07, 19.234], [7.904, 4.289, 23.734], [3.755, 9.551, 16.327], [6.435, 0.914, 22.322], [3.315, 4.024, 19.291], [6.741, 7.95, 18.834], [6.666, 2.728, 24.217], [9.296, 6.021, 23.746], [3.822, 0.916, 22.373], [4.023, 6.003, 24.257], [6.535, 6.052, 17.586], [2.697, 1.112, 24.019], [8.287, 1.651, 19.478], [6.301, 9.797, 12.617], [8.533, 6.37, 14.157], [0.811, 9.712, 11.504], [5.89, 6.819, 14.317], [0.72, 5.019, 16.783], [9.103, 4.527, 14.949], [9.33, 6.127, 11.688], [1.969, 6.645, 18.492], [1.839, 7.719, 14.71], [2.221, 2.744, 16.51], [3.281, 4.984, 16.884], [0.368, 3.935, 19.242], [2.988, 0.896, 16.39], [9.526, 2.633, 15.666], [2.572, 0.609, 20.228], [3.852, 5.986, 12.393], [6.313, 5.292, 15.74], [7.355, 1.928, 16.816], [0.552, 1.253, 18.258]]}, "structure_after_r2SCAN": {"cell_angstrom": [10.5, 10.5, 30.0], "elements": "O O O Si O O O Si Si Si O O O O Si O O O O O O O O O O Si Si O O O Si Si O Si O O Si O O O Si Si Si O Si O O Si O O O O O O O O Si O Si O O Si Si O Si O Si Si O Si O O O Hf O O Hf O O Hf O O O Hf O O Hf Hf Hf O O Hf Hf O O O Hf Hf O O O O O O O Hf O Hf Hf Hf O O O O O O O Hf O O Hf O O Hf O Hf O O O Hf Hf O Hf O O O O O O O O Hf Hf O O O La La O Hg O O La O La O Hg O La O O La O", "tags": "1001110110101101100000101001101011100010000010100111001000101100001101112212211111121222211122112122221221111212122211112211211111112121122221211111111111111111111", "positions_angstrom": [[7.19, 7.589, 11.642], [8.244, 7.063, 5.374], [1.873, 1.411, 7.193], [3.464, 4.329, 12.155], [10.384, 7.596, 16.176], [2.462, 6.537, 10.392], [1.326, 9.439, 7.462], [7.764, 6.155, 11.192], [9.994, 2.695, 9.821], [7.905, 9.722, 8.669], [7.32, 2.617, 12.418], [9.821, 8.393, 6.652], [8.063, 9.358, 20.347], [2.142, 3.672, 12.807], [4.308, 3.884, 6.582], [1.422, 1.068, 12.553], [5.815, 3.216, 10.286], [9.495, 9.501, 8.999], [7.973, 9.884, 5.458], [5.726, 4.216, 5.859], [7.394, 2.097, 5.726], [3.8, 10.243, 7.687], [9.974, 2.803, 12.783], [7.485, 3.846, 7.775], [7.536, 5.96, 9.595], [7.238, 3.66, 6.163], [0.405, 1.994, 6.942], [0.884, 2.835, 10.621], [7.797, 8.865, 14.468], [1.698, 5.361, 7.929], [6.191, 3.58, 11.831], [2.68, 9.256, 8.31], [3.392, 4.029, 10.572], [3.403, 7.3, 11.491], [9.075, 1.63, 10.669], [7.784, 0.582, 7.788], [1.443, 4.853, 6.398], [3.001, 4.612, 5.888], [4.826, 3.598, 12.723], [8.394, 4.509, 5.384], [8.338, 4.94, 8.633], [3.43, 1.327, 7.583], [1.965, 6.646, 8.868], [0.536, 7.417, 8.925], [6.218, 8.818, 11.225], [4.382, 4.26, 8.186], [9.265, 4.126, 9.678], [0.031, 8.687, 8.055], [7.431, 8.528, 7.631], [2.275, 9.614, 9.826], [2.591, 8.265, 12.469], [4.769, 8.079, 10.975], [0.649, 3.451, 6.306], [0.347, 5.81, 5.595], [6.921, 9.602, 9.958], [4.195, 2.248, 6.495], [9.213, 5.822, 5.91], [9.158, 5.789, 7.537], [7.293, 10.209, 13.736], [9.852, 1.128, 6.062], [6.643, 0.768, 14.733], [1.042, 2.582, 12.253], [8.248, 0.815, 6.235], [3.086, 7.684, 8.249], [8.273, 8.459, 6.215], [10.147, 2.132, 8.338], [9.815, 6.634, 13.179], [4.372, 3.332, 9.515], [3.798, 1.894, 9.055], [8.739, 1.859, 12.269], [0.608, 5.875, 13.728], [6.776, 5.098, 11.957], [8.918, 0.644, 22.195], [4.995, 9.48, 22.896], [1.257, 2.044, 20.986], [3.721, 2.338, 24.093], [5.194, 5.801, 22.583], [9.42, 5.703, 19.671], [9.314, 7.488, 21.726], [0.078, 2.718, 17.114], [10.251, 8.192, 13.027], [1.644, 5.911, 20.928], [4.413, 6.463, 17.991], [2.614, 7.364, 23.84], [0.339, 9.696, 20.307], [0.826, 4.014, 22.4], [5.088, 2.268, 22.553], [7.548, 0.601, 23.731], [0.157, 6.01, 22.383], [6.213, 7.637, 16.251], [5.355, 3.782, 17.714], [6.397, 0.126, 20.079], [2.374, 4.017, 23.702], [3.175, 9.318, 24.288], [8.786, 3.448, 21.767], [6.99, 6.56, 21.55], [10.256, 2.212, 22.66], [3.181, 6.86, 19.787], [5.794, 7.749, 23.385], [6.643, 5.588, 24.08], [3.58, 3.921, 22.057], [6.109, 3.986, 22.176], [8.34, 6.185, 17.124], [8.508, 9.122, 23.693], [0.92, 7.959, 22.93], [1.705, 3.885, 20.405], [5.638, -0.109, 18.192], [9.395, -0.304, 18.835], [8.396, 8.151, 16.279], [7.769, 7.223, 23.254], [6.977, 4.789, 19.362], [8.917, 2.271, 24.213], [3.544, 6.23, 15.139], [1.243, 2.347, 24.265], [1.345, 5.772, 24.144], [0.898, 0.355, 22.725], [5.246, 9.246, 20.852], [-0.108, 6.272, 17.795], [8.593, 0.39, 12.913], [4.63, 5.665, 20.509], [10.006, 9.451, 22.132], [3.648, 7.391, 22.182], [5.283, 1.996, 20.38], [8.694, 3.757, 19.641], [5.932, -0.342, 24.471], [5.11, 3.87, 19.694], [8.398, 10.024, 17.037], [9.437, 8.104, 18.51], [8.599, 3.291, 17.729], [8.032, 7.283, 19.94], [4.893, 8.558, 17.662], [3.316, 8.711, 19.069], [7.68, 3.914, 23.578], [3.572, 9.204, 16.172], [6.211, 0.54, 22.166], [3.153, 3.656, 19.135], [6.555, 7.612, 18.695], [6.442, 2.353, 24.061], [9.073, 5.647, 23.59], [3.598, 0.542, 22.217], [3.799, 5.629, 24.102], [6.388, 5.699, 17.441], [2.474, 0.737, 23.864], [8.077, 1.276, 19.302], [6.207, 9.769, 12.53], [8.524, 6.28, 14.193], [0.794, 9.642, 11.55], [5.759, 6.553, 14.206], [0.566, 4.679, 16.676], [8.981, 4.348, 14.909], [9.282, 6.081, 11.692], [1.818, 6.302, 18.369], [1.812, 7.596, 14.726], [2.073, 2.405, 16.406], [3.094, 4.658, 16.764], [0.211, 3.588, 19.127], [2.841, 0.569, 16.288], [9.363, 2.394, 15.531], [2.328, 0.251, 20.042], [3.838, 5.929, 12.35], [6.228, 4.979, 15.578], [7.144, 1.651, 16.768], [0.347, 0.904, 18.112]]}, "run_times": ["melt and quench of 2 cells with the learned potential PET-MAD, 64 runs (163 atoms): 2,840 to 6,545 s each on 4 vCPUs (AMD EPYC, Intel Xeon).", "r²SCAN relaxation, 112 runs (163 atoms): 130 to 1,193 s each on 16 vCPUs (AMD EPYC, Intel Xeon).", "HSE06 single point, 4 runs (163 atoms): 837 to 1,008 s each on 16 vCPUs (Intel Xeon)."]}